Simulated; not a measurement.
{"formula": "Tl2MnOsO6", "space_group": "Fm-3m", "property": "relaxed structure and formation energy", "method": {"name": "r²SCAN+U (U = 1.7 eV on Mn)", "program": "our DFT code", "known_error": "On oxides and halides with a U in our tests, it missed measured formation enthalpies by 0.03 eV per atom and volumes by 1% on average. Its competing phases and elements may have used any of our builds. Put on one zero, their energies agreed within 0.13 meV per atom in nine of ten, but about one magnetic run in fifty ended in another state."}, "notes": ["A learned potential took the relaxation's first steps, and DFT finished it. No distortion of lower symmetry was looked for, except any that an order of spins or orbitals brings, so the crystal may be unstable against one.", "The values with spin–orbit coupling rest on a further run, with no atom moved and the spins started along c. All the others leave it out. In our tests on six compounds, our DFT code and VASP differed by 0.01 eV per atom on average in the coupling's effect on the formation energy.", "The hull is built from a list of measured and predicted phases of these elements, in the same method. Most of those were relaxed by a learned potential and then loosely by DFT, which in a few left the potential's cell as it was.", "The energies of the metals with a U, and of O₂, F₂ and Cl₂, each have a shift that is fitted to measured formation enthalpies.", "The formation energy is relative to hcp Tl, Mn's fitted energy, hcp Os and O₂'s fitted energy.", "Our list of phases has no other structure of this formula, so none was compared.", "r²SCAN+U can choose the wrong magnetic order, or give one to a crystal that really has none."], "caution": "Some of these results are doubtful; see the notes after them.", "values": {"formation_energy_eV_per_atom": -1.255, "energy_above_hull_meV_per_atom": 81, "band_gap_eV": 0.0, "states_at_fermi_level_per_eV_per_atom": 0.05, "unenhanced_sommerfeld_coefficient_mJ_per_K2_per_mol_of_atoms": 0.12, "density_g_per_cm3": 9.34, "volume_Å3_per_atom": 13.34, "magnetic_order": "antiferromagnetic", "kind_of_order_is_decided_in_this_method": true, "net_moment_μB_per_formula_unit": 0.0, "formation_energy_with_spin_orbit_eV_per_atom": -1.22, "band_gap_with_spin_orbit_eV": 0.0, "states_at_fermi_level_with_spin_orbit_per_eV_per_atom": 0.06, "dimensions_of_bonding": 3, "is_polar": false, "nearest_neighbours_Å": {"Os–O": 1.86, "Mn–O": 2.19, "Tl–O": 2.87}, "neighbours": {"Tl": "12 O at 2.87 Å [TlO₁₂ cuboctahedron]", "Mn": "6 O at 2.19 Å [MnO₆ octahedron]", "Os": "6 O at 1.86 Å [OsO₆ octahedron]", "O": "1 Os at 1.86 Å, 1 Mn at 2.19 Å (Os–O–Mn 180°) and 4 Tl at 2.87 Å"}, "shortest_distances_of_other_pairs_Å": {"Tl–Mn": 3.51, "Tl–Os": 3.51}, "lowest_mixture_of_other_formulas": [{"formula": "Tl3OsO5", "space_group": "P3_1", "share_of_atoms": 0.33, "formation_energy_eV_per_atom": -1.061, "structure_is_by_analogy": true}, {"formula": "TlMn6O12", "space_group": "C2/m", "share_of_atoms": 0.317, "formation_energy_eV_per_atom": -1.829, "structure_is_by_analogy": true}, {"formula": "Tl8Os8O25", "space_group": "P1", "share_of_atoms": 0.273, "formation_energy_eV_per_atom": -1.163, "structure_is_by_analogy": true}, {"formula": "Tl2OsO5", "space_group": "P6_3/m", "share_of_atoms": 0.08, "formation_energy_eV_per_atom": -1.111, "structure_is_by_analogy": true}], "energy_above_that_mixture_meV_per_atom": 81}, "structure": {"cell": {"a": 8.11}, "sites": [["Tl", "8c", 0.25, 0.25, 0.25], ["Mn", "4a", 0, 0, 0], ["Os", "4b", 0.5, 0.5, 0.5], ["O", "24e", 0.2701, 0, 0]], "relaxed_in": "r²SCAN+U (U = 1.7 eV on Mn)", "before_relaxation": {"source": "a calculated one from the Open Quantum Materials Database", "space_group": "Fm-3m", "cell": {"a": 8.092}, "sites": [["Tl", "8c", 0.25, 0.25, 0.25], ["Mn", "4a", 0, 0, 0], ["Os", "4b", 0.5, 0.5, 0.5], ["O", "24e", 0.2673, 0, 0]]}}, "notes_on_the_results": {"notes": ["The states at the Fermi level are averaged over about 0.1 eV. Its bands overlap so little that this average may be what gives it most of them, so they and the Sommerfeld coefficient are only rough.", "Through its 12 O, Tl shares faces with 6 Tl, 4 Mn and 4 Os, and corners with 12 Tl. Through its 6 O, Mn shares faces with 8 Tl, and corners with 6 Os. Through its 6 O, Os shares faces with 8 Tl, and corners with 6 Mn.", "Occupations of the d shells' natural orbitals, out of 1 for each spin, with U = 1.7 eV on Mn: Mn, majority 0.98 × 5 and minority 0.08 × 2, 0.03 × 3.", "The electrons with a U may settle in several states, and this is the lowest that a search found in this cell.", "It has no gap, as the valence and conduction bands overlap, by at least 0.05 eV.", "With spin–orbit coupling it has no gap, as the valence and conduction bands overlap by at least 0.14 eV. Without it there is none, as they overlap by at least 0.05 eV. The two overlaps come from different k-points, so a change in them needn't all be the coupling's.", "The crystal comes out as a metal with its U, which suits insulators: a U favours moments, and an order of charges or orbitals that would open a gap can be missed."]}, "run_times": {"relaxation_and_ground_state": ["The learned potential PET-OMat, first guess at the structure, which DFT may not use (10 atoms): 7 s on 4 vCPUs (AMD EPYC).", "Our DFT code, r²SCAN+U single point, 10 runs (spin-polarised): from 10 s (10 atoms, 4×4×4 k-mesh) to 24 s (20 atoms, 64 k-points, light settings) on 4 vCPUs (Intel Xeon), summing to 2.4 min.", "Our DFT code, r²SCAN+U search for the lowest filling of the orbitals, 2 runs (16 k-points, spin-polarised, light settings): 7 s (10 atoms) and 12 s (20 atoms) on 4 vCPUs (Intel Xeon).", "Our DFT code, r²SCAN+U relaxation, 4 runs (spin-polarised): from 9 s (10 atoms, 9×9×9 k-mesh, 2 steps) to 47 s (20 atoms, 432 k-points, 4 steps) on 16 vCPUs (Intel Xeon), summing to 86 s.", "Our DFT code, r²SCAN+U single point with band energies, 3 runs (20 atoms, 432 k-points, spin-polarised): from 32 s (bands at 8 k-points) to 93 s (bands at 300 k-points) on 16 vCPUs (Intel Xeon), summing to 2.7 min.", "Our DFT code, r²SCAN+U single point with density of states (20 atoms, 64 k-points, 512-point k-mesh for the density of states, spin-polarised): 24 s on 16 vCPUs (Intel Xeon).", "Our DFT code, r²SCAN+U+SOC single point with density of states (20 atoms, 64 k-points, 512-point k-mesh for the density of states): 1.7 min on 16 vCPUs (Intel Xeon).", "Our DFT code, r²SCAN+U+SOC single point with band energies (20 atoms, 64 k-points, bands at 10 k-points): 65 s on 16 vCPUs (Intel Xeon).", "Together these used 2.1 vCPU-hours."]}}